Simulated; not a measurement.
{"formula": "KAg5Cl8", "space_group": "P-1", "property": "relaxed structure and formation energy", "method": {"name": "r²SCAN+rVV10", "program": "dft", "known_error": "On compounds with a large volume per atom in our tests, it missed measured formation enthalpies by 0.06 eV per atom and volumes by 1.7% on average. Its competing phases and elements may have used any of our builds. Put on one zero, their energies agreed within 0.13 meV per atom in nine of ten, but about one magnetic run in fifty ended in another state."}, "notes": ["The hull is built from a list of measured and predicted phases of these elements, in the same method. Most of those were relaxed by a learned potential and then loosely by DFT, which in a few left the potential's cell as it was.", "In our tests the cohesive energies of 22 transition metals missed by 0.4 eV per atom on average, and a compound carries its elements' errors in proportion.", "A label such as Ag1 counts that element's sites, in the structure's order.", "The formation energy is relative to bcc K, fcc Ag and Cl₂ molecules.", "r²SCAN+rVV10 can choose the wrong magnetic order, or give one to a crystal that really has none."], "caution": "Some of these results are doubtful; see the notes after them.", "structure": {"cell": {"a": 4.023, "b": 8.788, "c": 9.761, "alpha": 74.48, "beta": 79.47, "gamma": 86.78}, "sites": [["K", "1a", 0, 0, 0], ["Ag", "1e", 0.5, 0.5, 0], ["Ag", "2i", 0.0841, 0.4401, 0.6924], ["Ag", "2i", 0.2123, 0.8344, 0.5909], ["Cl", "2i", 0.1176, 0.6716, 0.8459], ["Cl", "2i", 0.2712, -0.008, 0.33], ["Cl", "2i", 0.3015, 0.3484, 0.4625], ["Cl", "2i", 0.472, 0.7119, 0.1424]], "relaxed_in": "r²SCAN+rVV10", "before_relaxation": {"source": "a calculated one from the Alexandria database", "space_group": "P-1", "cell": {"a": 4.204, "b": 9.124, "c": 9.807, "alpha": 74.88, "beta": 79.55, "gamma": 84.64}, "sites": [["K", "1a", 0, 0, 0], ["Ag", "1e", 0.5, 0.5, 0], ["Ag", "2i", 0.0479, 0.442, 0.6976], ["Ag", "2i", 0.2176, 0.8288, 0.5817], ["Cl", "2i", 0.1341, 0.6557, 0.8327], ["Cl", "2i", 0.263, 0.0038, 0.3302], ["Cl", "2i", 0.2864, 0.3421, 0.4795], ["Cl", "2i", 0.463, 0.7122, 0.132]]}}, "values": {"formation_energy_eV_per_atom": -0.861, "energy_above_hull_meV_per_atom": 39, "cohesive_energy_eV_per_atom": 2.81, "band_gap_eV": 0.11, "gap_is_direct": false, "least_direct_gap_eV": 0.18, "density_g_per_cm3": 4.38, "volume_Å3_per_atom": 23.35, "magnetic_order": "antiferromagnetic", "kind_of_order_is_decided_in_this_method": true, "net_moment_μB_per_formula_unit": 0.0, "dimensions_of_bonding": 3, "is_polar": false, "nearest_neighbours_Å": {"Ag–Cl": 2.49, "K–Cl": 3.24}, "neighbours": {"K": "10 Cl (4 at 3.24, 4 at 3.57 and 2 at 3.93 Å)", "Ag1 and Ag3": "6 Cl (4 at 2.49 to 2.59 and 2 at 2.89 to 2.97 Å) [AgCl₆ octahedron, uneven bonds, angles 81 to 99°]", "Ag2": "6 Cl at 2.57 to 3.08 Å [AgCl₆ octahedron, uneven bonds, angles 72 to 114°]", "Cl1": "4 Ag (2 at 2.49 to 2.50 and 2 at 2.85 to 2.92 Å, the nearest two 133° apart) and 1 K at 3.57 Å", "Cl2": "3 Ag (1 at 2.53, 1 at 2.54 and 1 at 2.97 Å, the nearest two 88° apart) and 2 K at 3.57 and 3.93 Å", "Cl3": "5 Ag at 2.53 to 3.08 Å", "Cl4": "3 Ag (1 at 2.59, 1 at 2.68 and 1 at 2.69 Å) and 2 K at 3.24 Å"}, "shortest_distances_of_other_pairs_Å": {"Ag–Ag": 3.38}, "lowest_mixture_of_other_formulas": [{"formula": "Ag5Cl6", "space_group": "C2/m", "share_of_atoms": 0.393, "formation_energy_eV_per_atom": -0.666, "structure_is_from": "Alexandria"}, {"formula": "KAgCl3", "space_group": "R-3c", "share_of_atoms": 0.357, "formation_energy_eV_per_atom": -1.323, "structure_is_from": "the Materials Project"}, {"formula": "Ag3Cl4", "space_group": "P-1", "share_of_atoms": 0.25, "formation_energy_eV_per_atom": -0.66, "structure_is_by_analogy": true}], "energy_above_that_mixture_meV_per_atom": 39}, "notes_on_the_results": {"notes": ["DFT reaches this structure both by itself and after a learned potential has taken the relaxation's first steps. No distortion of lower symmetry was looked for, except any that an order of spins or orbitals brings, so the crystal may be unstable against one.", "Through its 6 Cl, Ag1 shares edges with 6 Ag, and corners with 4 Ag (Ag–Cl–Ag 126 to 133°). Through its 6 Cl, Ag2 shares a face with 1 Ag, edges with 6 Ag, and corners with 4 Ag (Ag–Cl–Ag 110 to 142°). Through its 6 Cl, Ag3 shares a face with 1 Ag, edges with 4 Ag, and corners with 6 Ag (Ag–Cl–Ag 110 to 142°). That count leaves out K.", "Another structure of this formula, one from Alexandria in space group P1, lies 1 meV per atom above the crystal, which counts as a tie, and has nearly the same volume.", "The band gap is indirect, from a point near k = (0.31, 0, 0.56) to a point near k = (0.29, −0.2, 0.05). The least direct gap lies at a point near k = (0.08, 0.38, −0.14). Here k is in the reciprocal axes of the conventional cell.", "In r²SCAN+rVV10, a gap as narrow as this crystal's is often half the real one, or less."]}, "run_times": {"relaxation_and_ground_state": ["The learned potential PET-MAD, first guess at the structure, which DFT may not use (14 atoms): 12 s on 4 vCPUs (AMD EPYC).", "r²SCAN+rVV10 single point, 42 runs: from 5 s (14 atoms, 72 k-points, light settings) to 89 s (28 atoms, 36 k-points, spin-polarised, light settings) on 16 vCPUs, summing to 15 min.", "r²SCAN+rVV10 relaxation, 6 runs (14 atoms, spin-polarised): from 21 s (48 k-points, 6 steps) to 2.4 min (144 k-points, 6 steps) on 16 vCPUs, summing to 6.5 min.", "r²SCAN+rVV10 single point with band energies, 3 runs (14 atoms, 144 k-points, spin-polarised): from 42 s (bands at 99 k-points) to 99 s (bands at 246 k-points) on 16 vCPUs, summing to 3.4 min.", "Together these used 6.7 vCPU-hours."]}}